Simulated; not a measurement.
{"formula": "(NH4)2CO3·H2O", "space_group": "Pnma", "property": "refractive index and optical absorption", "method": {"name": "r²SCAN+rVV10 by independent particles, moved to HSE06's gap, without excitons, local fields, phonons or spin–orbit coupling", "program": "dft", "known_error": "In our tests on three crystals of molecules or rare-gas atoms the refractive index was 6 to 9% too high, partly because their relaxed cells are denser than the measured ones."}, "notes": ["The onsets rest on HSE06's gap, which is too narrow in such crystals, and leave out excitons, which lower a real edge and so take back much of that error, or reverse it. In our two tests, that gap lay 0.3 and 0.4 eV above the measured edge of absorption.", "The remaining notes are on the crystal's structure and ground state.", "In a crystal of molecules, the gap in r²SCAN+rVV10 was typically 35 to 45% narrower than by G₀W₀ in our tests."], "structure": {"cell": {"a": 11.826, "b": 4.382, "c": 11.087}, "sites": [["C", "4c", 0.2019, 0.25, 0.1201], ["H", "4c", 0.3046, 0.25, 0.9211], ["H", "4c", 0.3576, 0.25, 0.2983], ["H", "4c", 0.4487, 0.25, 0.9055], ["H", "4c", 0.4897, 0.25, 0.3578], ["H", "8d", 0.1181, 0.5593, 0.9293], ["H", "8d", 0.1266, 0.0717, 0.584], ["H", "8d", 0.1323, 0.5568, 0.3067], ["O", "4c", 0.0914, 0.25, 0.5459], ["O", "4c", 0.1231, 0.25, 0.2], ["O", "4c", 0.1768, 0.25, 1.0069], ["O", "4c", 0.3066, 0.25, 0.1524], ["N", "4c", 0.3715, 0.25, 0.8603], ["N", "4c", 0.4033, 0.25, 0.379]], "relaxed_in": "r²SCAN+rVV10", "starting_structure": "a calculated one from the Materials Cloud three-dimensional crystals database, as copied in the data set Massive Atomic Diversity"}, "values": {"refractive_index_at_long_wavelengths": 1.47, "electronic_permittivity": 2.16, "refractive_index_at_589_nm": 1.48, "refractive_index_at_589_nm_by_polarisation": {"along a": 1.51, "along b": 1.42, "along c": 1.51}, "birefringence_at_long_wavelengths": 0.078, "birefringence_at_589_nm": 0.083, "abbe_number": 71, "onset_of_direct_absorption_at_1_per_μm_eV": 7.36, "onset_above_band_gap_eV": 1.25, "onset_of_direct_absorption_at_10_per_μm_eV": 8.16, "direct_absorption_at_589_nm_per_μm": 0, "efficiency_of_an_ideal_solar_cell_0.5_μm_thick_by_direct_absorption_percent": 0.0}, "ground_state": {"method": "r²SCAN+rVV10", "program": "dft", "energy_above_hull_meV_per_atom": 0, "magnetic_order": "none"}, "notes_on_the_results": {"notes": ["Every transition is moved up by 1.41 eV, which makes the least direct gap 6.17 eV, as in HSE06. The band gap in HSE06 is 6.11 eV, and without phonons nothing is absorbed between the two.", "The transition across r²SCAN+rVV10's least direct gap, at Γ, is forbidden or nearly so: its Kane energy 2|p|²/m is under 0.01 eV. The first transition at that point whose mean Kane energy is 1 eV or more lies 1.49 eV higher.", "Direct absorption that is under 1 per μm, but can still matter in a thick piece, begins at the least direct gap of 6.17 eV.", "Some polarisation reaches 1 per μm at 7.27 eV, and at 7.46 eV all of them do, a spread of 0.19 eV. By axis, it is first reached at 7.36 eV along a, 7.46 eV along b and 7.27 eV along c.", "Up to 13 eV, the mean ε₂, smoothed by 0.1 eV, has a peak of 3.8 at 9.1 eV."]}, "run_times": {"this_property": ["HSE06 single point with band energies (68 atoms, 12 k-points, bands at 5 k-points): 21 s on 32 vCPUs (AMD EPYC).", "r²SCAN+rVV10 single point with independent-particle optics (68 atoms, 32 k-points, 246 bands, k·p interpolation between the k-points): 36 s on 16 vCPUs (AMD EPYC).", "r²SCAN+rVV10 single point with independent-particle optics (68 atoms, 32 k-points, 1 k-point for the optics, 104 empty bands): 26 s on 16 vCPUs (AMD EPYC).", "Together these used 28 vCPU-minutes."]}}